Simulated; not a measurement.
{"formula": "Ca2SnBi2", "space_group": "P6_3/mmc", "property": "plasma frequency and Fermi velocity", "method": {"name": "r²SCAN+rVV10", "program": "The DFT code and BoltzTraP2 26.3.1", "known_error": "In our tests on 28 metals, its plasma frequencies missed the measured ones by 13% in the median and were mostly too high, most of all in the magnets Fe and FeSn, at 1.7 and 2.6 times the measured."}, "notes": ["BoltzTraP2 interpolated the bands from 840 irreducible k-points. The sums over the Fermi surface are at 300 K, without spin–orbit coupling. The plasma frequency is Drude's, unscreened. All electrons are taken to have one mean free path λ, which isn't calculated. Correlations that make electrons heavier are left out."], "structure": {"cell": {"a": 5.163, "c": 13.856}, "sites": [["Ca", "4f", "1/3", "2/3", 0.6], ["Sn", "2b", 0, 0, 0.25], ["Bi", "2a", 0, 0, 0], ["Bi", "2c", "1/3", "2/3", 0.25]], "relaxed_in": "r²SCAN+rVV10", "starting_structure": "a calculated one from the Alexandria database"}, "values": {"plasma_frequency_eV": 2.86, "rms_fermi_velocity_1e5_m_per_s": 7.21, "resistivity_times_mean_free_path_1e-16_ohm_m2": 53.1, "lowest_plasma_frequency_eV": 2.44, "highest_plasma_frequency_eV": 3.55, "resistivity_times_mean_free_path_along_best_axis_1e-16_ohm_m2": 38.9, "resistivity_times_mean_free_path_along_worst_axis_1e-16_ohm_m2": 65.1}, "ground_state": {"method": "r²SCAN+rVV10", "program": "dft", "energy_above_hull_meV_per_atom": 104, "magnetic_order": "none"}, "notes_on_the_results": {"notes": ["The plasma frequency is 2.44 eV in the ab plane and 3.55 along c, with a root mean square of 2.86. On their own k-mesh, these sums have 0.19 states per eV and atom at the Fermi level.", "The resistivity times λ is 65.1 × 10⁻¹⁶ Ω m² in the ab plane and 38.9 along c, with a harmonic mean of 53.1.", "The remaining notes are on the crystal's structure and ground state.", "Spin–orbit coupling takes the ground state's density of states at the Fermi level from 0.19 to 0.14 per eV per atom."]}, "run_times": {"this_property": ["r²SCAN+rVV10 single point with band energies, 9 runs (10 atoms, 192 k-points): from 8 s (bands at 36 k-points) to 35 s (bands at 840 k-points) on 16 vCPUs (AMD EPYC), summing to 2.6 min.", "BoltzTraP2, band interpolation and Boltzmann transport, 5 runs (10 atoms, 6 bands): from 9 s (36 irreducible k-points) to 12 s (63 irreducible k-points) on 4 vCPUs (AMD EPYC), summing to 52 s.", "Together these used 45 vCPU-minutes."]}}